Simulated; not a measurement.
{"formula": "Cs2NaFeCl6", "space_group": "Fm-3m", "property": "relaxed structure and ground state", "method": {"name": "r²SCAN+rVV10", "program": "dft", "in_general": "The crystal is relaxed with density functional theory in a plane-wave PAW code, using r²SCAN+rVV10, with spin. That is r²SCAN, a meta-GGA functional, with the nonlocal rVV10 term for dispersion forces. DFT starts from a learned potential's guess (PET-MAD or PET-OMat) where that lies near the starting structure, and from the starting structure too where the guess goes far. A few collinear magnetic orders are tried wherever a moment survives, and the relaxation keeps the starting symmetry unless such an order lowers it. All this is at 0 K, for perfectly ordered crystals, without zero-point energy, spin–orbit coupling or a Hubbard U."}, "values": {"volume_Å3_per_atom": 26.96, "density_g_per_cm3": 3.43, "formation_energy_eV_per_atom": -1.919, "cohesive_energy_eV_per_atom": 3.47, "band_gap_eV": 1.66, "least_direct_gap_eV": 1.66, "magnetic_order": "antiferromagnetic", "net_spin_moment_μB_per_formula_unit": 0.0, "largest_atomic_spin_moment_μB": 4.0}, "structure": {"cell": {"a": 10.255}, "sites": [["Cs", "8c", 0.25, 0.25, 0.25], ["Na", "4a", 0, 0, 0], ["Fe", "4b", 0.5, 0.5, 0.5], ["Cl", "24e", 0.2666, 0, 0]], "relaxed_in": "r²SCAN+rVV10", "starting_structure": "a measured one from the Crystallography Open Database", "before_relaxation": {"space_group": "Fm-3m", "cell": {"a": 10.34}, "sites": [["Cs", "8c", 0.25, 0.25, 0.25], ["Na", "4a", 0, 0, 0], ["Fe", "4b", 0.5, 0.5, 0.5], ["Cl", "24e", 0.2696, 0, 0]]}}, "measured": ["Measured at 300 K: a = 10.340 Å (Wei et al., Journal of Materials Chemistry C, 2017; COD 7236989). The relaxed volume is 2.5% smaller. In the measured cell, the relaxed fractional coordinates put every atom within 0.04 Å of its measured place."], "notes_on_the_results": {"notes": ["Relaxed Cs₂NaFeCl₆: space group Fm-3m, 10 atoms in the primitive cell, 26.96 Å³ per atom, 3.43 g/cm³", "Neighbours: Cs has 12 Cl at 3.63 Å [CsCl₁₂ cuboctahedron]. Na has 6 Cl at 2.73 Å [NaCl₆ octahedron]. Fe has 6 Cl at 2.39 Å [FeCl₆ octahedron]. Cl has 1 Fe at 2.39 Å, 1 Na at 2.73 Å and 4 Cs at 3.63 Å.", "Formation energy: −1.919 eV per atom, from bcc Cs (space group Im-3m), bcc Na (space group Im-3m), ferromagnetic bcc Fe (space group Im-3m) and Cl₂ molecules.", "Magnetism: antiferromagnetic, with no net moment. Spins are opposed in 2/3 of the Fe–Fe pairs at 7.25 Å and in none at 10.25 Å. The spins form alternating (100) layers, 5.1 Å apart. The moments within atomic spheres, whose radii are about 0.4 of each atom's shortest bond and so grow with it, are Fe ±4.00, Cl ±0.11 μB. With these spins parallel, the net moment is 5.00 μB per formula unit, which counts the spin outside the spheres too.", "This is the lowest state found from four collinear starts. On the structure relaxed from parallel spins, rougher runs with fewer k-points give the states these energies in meV per Fe, by the share of Fe–Fe pairs that are opposed: this order (2/3 at 7.25 Å), −6.8; half at 7.25 Å, −5.4; parallel, 0; no moments, +2298. With the full k-points, and relaxed only where that promised a gain, this state lies 6.8 meV per Fe below parallel spins. Relaxing this order promised next to no gain, so its structure is the one to which the parallel start relaxed. In the list, the state at +2298 is a metal.", "Band gap (r²SCAN+rVV10): 1.66 eV, direct. That is in the zone of the magnetic cell, which is twice as large as the crystal's primitive cell and folds its bands."]}, "run_times": {"this_calculation": ["r²SCAN+rVV10 single point, 8 runs: from 9 s (10 atoms, 3×3×3 k-mesh, spin-polarised) to 27 s (20 atoms, 16 k-points, spin-polarised, light settings) on 4 vCPUs, summing to 2.0 min.", "r²SCAN+rVV10 single point (20 atoms, 108 k-points, spin-polarised): 10 s on 16 vCPUs (AMD EPYC).", "r²SCAN+rVV10 relaxation (10 atoms, 3×3×3 k-mesh, spin-polarised, 5 steps): 13 s on 4 vCPUs (Intel Xeon).", "r²SCAN+rVV10 single point with band energies, 2 runs (20 atoms, 108 k-points, spin-polarised): 20 s (bands at 15 k-points) and 26 s (bands at 30 k-points) on 16 vCPUs (Intel Xeon).", "Together these used 24 vCPU-minutes."]}}